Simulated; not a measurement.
{"formula": "La3BSe6", "space_group": "Cmc2_1", "property": "relaxed structure and formation energy", "method": {"name": "r²SCAN+rVV10", "program": "dft"}, "notes": ["A learned potential took the relaxation's first steps, and DFT finished it. No distortion of lower symmetry was looked for, except any that an order of spins or orbitals brings, so the crystal may be unstable against one.", "The hull is built from a list of measured and predicted phases of these elements, in the same method. Most of those were relaxed by a learned potential and then loosely by DFT, which in a few left the potential's cell as it was.", "A label such as La1 counts that element's sites, in the structure's order.", "Our list of phases has no other structure of this formula, so none was compared.", "The gap in r²SCAN+rVV10 is typically 20 to 30% too narrow, by our tests."], "structure": {"cell": {"a": 11.532, "b": 14.135, "c": 6.804}, "sites": [["La", "4a", 0, 0.1066, 0], ["La", "8b", 0.1825, 0.3983, 0.0835], ["B", "4a", 0, 0.3055, 0.6338], ["Se", "4a", 0, 0.2902, 0.3267], ["Se", "4a", 0, 0.4462, 0.7426], ["Se", "8b", 0.148, 0.2463, 0.7603], ["Se", "8b", 0.1601, 0.0258, 0.2945]], "relaxed_in": "r²SCAN+rVV10", "before_relaxation": {"source": "a calculated one from the Alexandria database", "space_group": "Cmc2_1", "cell": {"a": 11.595, "b": 14.276, "c": 6.852}, "sites": [["La", "4a", 0, 0.1066, 0], ["La", "8b", 0.1829, 0.3979, 0.0797], ["B", "4a", 0, 0.3064, 0.6323], ["Se", "4a", 0, 0.2926, 0.3253], ["Se", "4a", 0, 0.4459, 0.7419], ["Se", "8b", 0.1471, 0.2466, 0.7596], ["Se", "8b", 0.16, 0.0235, 0.2929]]}}, "values": {"formation_energy_eV_per_atom": -1.733, "energy_above_hull_meV_per_atom": 118, "cohesive_energy_eV_per_atom": 5.25, "band_gap_eV": 1.81, "gap_is_direct": false, "least_direct_gap_eV": 1.85, "density_g_per_cm3": 5.4, "volume_Å3_per_atom": 27.73, "magnetic_order": "none", "dimensions_of_bonding": 3, "is_polar": true, "nearest_neighbours_Å": {"B–Se": 2.09, "La–Se": 2.88}, "neighbours": {"La1 and La2": "7 Se at 2.88 to 3.42 Å", "B": "4 Se (2 at 2.09, 1 at 2.10 and 1 at 2.12 Å)", "Se1 and Se3": "1 B at 2.09 to 2.10 Å and 3 La at 3.07 to 3.42 Å", "Se2": "1 B at 2.12 Å and 4 La (2 at 3.20 and 2 at 3.23 Å)", "Se4": "4 La at 2.88 to 2.98 Å"}, "shortest_distances_of_other_pairs_Å": {"La–B": 3.76}, "lowest_mixture_of_other_formulas": [{"formula": "La10Se19", "space_group": "P4_2/n", "share_of_atoms": 0.777, "formation_energy_eV_per_atom": -2.102, "structure_is_from": "the Materials Project"}, {"formula": "B7Se3", "space_group": "C2/m", "share_of_atoms": 0.143, "formation_energy_eV_per_atom": -0.203, "structure_is_from": "our own calculations"}, {"formula": "La2Se3", "space_group": "Pnma", "share_of_atoms": 0.08, "formation_energy_eV_per_atom": -2.356, "structure_is_by_analogy": true}], "energy_above_that_mixture_meV_per_atom": 118}, "notes_on_the_results": {"notes": ["Through its 7 Se, La1 shares edges with 8 La and 1 B, and corners with 2 La and 1 B. Through its 7 Se, La2 shares a face with 1 La, edges with 5 La and 1 B, and corners with 5 La and 3 B. Through its 4 Se, B shares edges with 3 La, and corners with 7 La.", "The formation energy is relative to double hcp La, α-rhombohedral B and trigonal Se.", "No moments survive from a start with parallel spins.", "The band gap is indirect, from the zone-boundary point k = (0, 1, 0) to a point near k = (0, 1, 0.24). At their nearest, the two edges' k-points lie 0.22 Å⁻¹ apart. The least direct gap lies at the zone-boundary point k = (0, 1, 0). Here k is in the reciprocal axes of the conventional cell."], "on_the_method": {"known_error": "On compounds with a large volume per atom in our tests, it missed measured formation enthalpies by 0.06 eV per atom and volumes by 1.7% on average. Its competing phases and elements may have used any of our builds. Put on one zero, their energies agreed within 0.13 meV per atom in nine of ten, but about one magnetic run in fifty ended in another state."}}, "run_times": {"relaxation_and_ground_state": ["The learned potential PET-MAD, first guess at the structure, which DFT may not use (20 atoms): 14 s on 4 vCPUs (AMD EPYC).", "r²SCAN+rVV10 single point (20 atoms, 16 k-points, spin-polarised): 76 s on 4 vCPUs (Intel Xeon).", "r²SCAN+rVV10 single point (20 atoms, 80 k-points): 23 s on 16 vCPUs (Intel Xeon).", "r²SCAN+rVV10 relaxation (20 atoms, 16 k-points, 6 steps): 20 s on 16 vCPUs (Intel Xeon).", "r²SCAN+rVV10 single point with band energies, 3 runs (20 atoms, 16 k-points): from 40 s (bands at 18 k-points) to 43 s (bands at 47 k-points) on 16 vCPUs (Intel Xeon), summing to 2.1 min.", "Together these used 51 vCPU-minutes."]}}